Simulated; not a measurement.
{"material": "amorphous SiO₂/largely crystalline HfO₂ with an oxide layer of 50% Be and 50% Ti", "family": "dipole layers between amorphous silica and largely crystalline hafnia", "design": {"dopant": "Ti", "codopant": "Be", "share": 50}, "added_cations_1e14_per_cm2": {"Be": 3.63, "Ti": 3.63}, "method": "Learned potentials made this structure. NEP89 quenched the two films, and PET-MAD relaxed them, and then, with every mass set to 25 u, melted the middle of the stack at 5000 K, held it at 3200 K for 4.5 ps, cooled it to 1400 K in 9 ps and then to 100 K, and relaxed it. r²SCAN at 500 eV (PAW, Γ point, dipole correction) then relaxed it for up to 12 steps, towards 0.12 eV/Å. Atoms tagged 0 stayed where the potentials put them, and those tagged 2 moved as one body. The undoped stacks' and crystalline oxides' values were calculated beforehand in the DFT code, with the same PAW files. A threshold shift is the vacuum step of a blank, which is the same stack with a layer of HfO₂, less this stack's.", "check_against_measurements": "This method missed its check: for six elements, differences between mean shifts were 0.32 V off, where 0.25 was allowed and predicting no change gives 0.44. That supports a large change's direction, and not its size. The other quantities are unchecked. No measured shift was compared for Be. Measured with Ti alone, in other stacks: about +0.25 V for 1 nm of its oxide (Maeng et al., Applied Physics Letters 96, 082905, 2010).", "limits": "There is no silicon channel, gate metal or fixed charge, and the layer was put at the interface by hand. The potentials have no explicit long-range electrostatics. PET-MAD's energies favour large dipoles more than r²SCAN's do, so it probably exaggerates differences between layers. The slab's free faces can set its gap. The melt's height is fixed by an assumed volume for each oxide, which the added thickness mostly repeats.", "note": "This is one small glass. Its step scatters from glass to glass by 0.6 to 1.2 V, depending on the layer, so only the mean of many is a prediction. A state's shares are as the DFT code divides it among the atoms, and another division would give other shares.", "zero_of_the_shifts": "The blank only adds HfO₂ to HfO₂, which should shift nothing, yet its vacuum step lies 0.26 ± 0.05 V from that of the stack with no layer, for an unknown cause. So the zero of these shifts is unsure by about that much, and those from the blank were mostly more negative than the measured ones.", "threshold_shift_of_all_cells_V": {"mean": 0.081, "standard_error": 0.068, "cells": 128, "mean_from_the_stack_with_no_layer": 0.345}, "r2SCAN": {"vacuum_step_hafnia_less_silica_eV": -1.335, "slab_gap_eV": 3.518, "highest_filled_state_shares": {"O": 0.95, "Si": 0.01, "Hf": 0.02, "Be": 0.01, "Ti": 0.01}, "lowest_empty_state_shares": {"O": 0.23, "Si": 0.01, "Hf": 0.01, "Be": 0.0, "Ti": 0.75}, "threshold_shift_V": -0.19, "largest_force_left_eV_per_angstrom": 1.021, "dopants": {"Be": {"effective_coordination_number": 2.92, "oxygen_bond_angstrom": 1.574, "share_of_its_oxygens_on_Si": 0.56, "share_of_its_oxygens_on_Hf": 0.11}, "Ti": {"effective_coordination_number": 4.14, "oxygen_bond_angstrom": 1.859, "share_of_its_oxygens_on_Si": 0.27, "share_of_its_oxygens_on_Hf": 0.4}}, "Si_O_Si_bridges": 42, "oxygens_on_one_Si": 12, "O_O_bonds": 0}, "structure_from_the_learned_potentials": {"cell_angstrom": [10.5, 10.5, 28.0], "elements": "O Si Si O O O Si O O O O Si O Si Si O Si Si O O O Si Si O O O O O O O O O Si O O O Si Si O O O Si O O O O Si O Si O Si O O O O Si O O Si Si O O Si Si O O Si O Si O O O Hf O O Hf O O Hf O O O Hf Hf Hf O O Hf O O Hf O O Hf O O O Hf O O O O O O Hf Hf O O O O O O O O O O O Hf Hf O O O O O O Hf Hf O O Hf O O Hf Hf Hf O O O O Hf O Hf Hf Hf O Be O Ti O O O O O O Be Be Ti O Ti Ti O O O Be", "tags": "11011110011110101111101110110111100101000000001100000110011111001001000012212211222112212211122211111112211121121222122111212212221122222111122111111111111111111111", "positions_angstrom": [[1.328, 2.253, 9.356], [1.718, 8.29, 9.353], [0.545, 3.571, 8.744], [7.49, 0.45, 15.342], [0.15, 4.676, 9.954], [4.247, 1.451, 12.68], [5.58, 1.299, 11.802], [4.433, 6.752, 5.158], [5.133, 9.379, 5.654], [8.744, 8.966, 10.325], [4.835, 5.476, 9.346], [10.162, 6.167, 10.448], [6.371, 10.437, 12.206], [8.955, 9.348, 6.794], [3.353, 0.768, 15.429], [5.259, 4.156, 5.214], [2.674, 1.765, 12.818], [5.891, 8.977, 11.679], [4.653, 8.612, 12.684], [5.057, 1.165, 10.254], [4.854, 4.334, 11.719], [8.358, 6.497, 8.048], [4.79, 8.698, 14.328], [6.655, 2.461, 11.949], [2.244, 0.844, 14.161], [4.256, 7.725, 7.595], [8.751, 6.465, 9.63], [9.55, 6.645, 11.919], [6.817, 6.023, 7.971], [3.794, 7.628, 15.065], [7.094, 7.891, 12.006], [4.372, 10.103, 14.976], [5.893, 0.114, 9.349], [9.848, 2.943, 7.77], [9.446, 10.3, 8.008], [1.605, 8.716, 13.63], [4.066, 5.213, 5.592], [1.118, 0.843, 10.24], [5.896, 3.523, 7.624], [5.955, 1.586, 5.698], [10.474, 4.151, 5.481], [6.244, 3.152, 6.078], [1.408, 8.662, 7.831], [2.59, 8.597, 5.59], [10.284, 9.016, 5.869], [8.441, 7.936, 7.368], [6.438, 4.033, 11.613], [10.013, 0.737, 10.332], [6.064, 0.06, 6.312], [7.864, 3.404, 5.891], [1.165, 8.214, 6.298], [2.559, 4.74, 5.144], [1.379, 4.453, 7.647], [7.446, 0.544, 9.452], [1.725, 1.124, 11.706], [1.242, 4.994, 6.095], [0.971, 6.608, 6.127], [2.813, 7.058, 9.391], [6.707, 4.563, 14.44], [8.907, 10.34, 9.563], [5.631, 9.132, 10.078], [6.929, 4.267, 10.052], [9.262, 3.897, 6.556], [3.867, 6.323, 8.384], [1.796, 9.846, 9.926], [5.434, 0.229, 7.812], [4.122, 8.143, 5.997], [0.568, 7.436, 10.093], [6.134, 4.733, 8.685], [9.126, 5.378, 7.198], [7.634, 10.082, 6.155], [3.843, 5.244, 7.191], [4.053, 2.296, 17.685], [5.573, 7.658, 21.039], [5.572, 10.381, 20.846], [0.152, 2.515, 17.565], [9.072, 7.658, 21.038], [7.324, 5.172, 22.801], [0.289, 7.58, 17.597], [5.905, 3.28, 17.752], [9.075, 10.381, 20.846], [0.322, 2.731, 22.851], [9.072, 3.879, 22.428], [9.065, 5.064, 18.723], [7.269, 2.039, 16.769], [3.822, 5.172, 22.801], [9.071, 2.407, 21.038], [3.992, 7.522, 17.314], [3.822, 7.98, 22.853], [7.322, 2.73, 22.856], [9.103, 10.224, 18.75], [2.118, 3.193, 17.46], [7.162, 3.211, 15.187], [9.074, 9.128, 22.429], [0.323, 7.98, 22.852], [0.323, 10.423, 22.803], [9.313, 0.949, 16.988], [2.092, 4.799, 18.78], [4.963, 5.832, 17.01], [7.642, 8.909, 18.799], [9.125, 6.352, 17.154], [7.258, 5.885, 19.143], [0.266, 6.375, 19.229], [0.322, 5.173, 22.801], [2.073, 3.878, 22.427], [7.564, 7.474, 16.263], [3.672, 6.364, 19.118], [3.836, 3.804, 19.115], [7.322, 10.421, 22.803], [3.646, 1.051, 19.221], [2.639, 5.201, 14.768], [9.074, 5.132, 20.843], [4.028, 2.187, 15.629], [2.073, 10.381, 20.846], [5.573, 5.132, 20.845], [5.573, 2.407, 21.04], [7.458, 0.978, 19.141], [5.573, 3.879, 22.428], [7.322, 6.543, 21.327], [0.332, 9.068, 18.939], [7.255, 5.837, 15.277], [0.271, 3.88, 19.039], [2.073, 2.406, 21.038], [0.45, 1.08, 19.07], [3.823, 2.731, 22.854], [3.822, 1.292, 21.329], [5.44, 4.998, 18.69], [7.323, 7.98, 22.855], [2.072, 5.132, 20.844], [2.073, 9.128, 22.428], [10.248, 0.135, 14.183], [4.001, 9.034, 18.782], [0.322, 6.542, 21.327], [5.574, 9.128, 22.429], [0.321, 1.292, 21.328], [2.072, 7.658, 21.036], [3.822, 10.422, 22.804], [5.613, 0.804, 17.329], [0.405, 6.328, 14.362], [2.218, 10.062, 18.672], [9.278, 8.842, 16.71], [7.322, 1.292, 21.329], [3.822, 6.543, 21.327], [5.895, 9.908, 18.705], [1.471, 5.861, 17.068], [8.416, 7.732, 11.092], [0.157, 3.421, 15.703], [2.238, 7.077, 13.958], [5.099, 4.648, 14.287], [2.456, 3.327, 12.954], [2.56, 0.524, 16.85], [2.087, 8.415, 17.221], [5.859, 8.324, 17.151], [6.351, 8.326, 14.582], [1.124, 10.13, 13.868], [7.41, 7.959, 13.542], [3.715, 4.694, 13.124], [8.736, 7.895, 14.261], [9.079, 10.27, 15.427], [1.051, 4.932, 15.49], [2.932, 6.312, 12.53], [7.241, 4.755, 12.85], [8.688, 3.348, 17.736], [9.749, 6.962, 13.517]]}, "structure_after_r2SCAN": {"cell_angstrom": [10.5, 10.5, 28.0], "elements": "O Si Si O O O Si O O O O Si O Si Si O Si Si O O O Si Si O O O O O O O O O Si O O O Si Si O O O Si O O O O Si O Si O Si O O O O Si O O Si Si O O Si Si O O Si O Si O O O Hf O O Hf O O Hf O O O Hf Hf Hf O O Hf O O Hf O O Hf O O O Hf O O O O O O Hf Hf O O O O O O O O O O O Hf Hf O O O O O O Hf Hf O O Hf O O Hf Hf Hf O O O O Hf O Hf Hf Hf O Be O Ti O O O O O O Be Be Ti O Ti Ti O O O Be", "tags": "11011110011110101111101110110111100101000000001100000110011111001001000012212211222112212211122211111112211121121222122111212212221122222111122111111111111111111111", "positions_angstrom": [[1.332, 2.242, 9.31], [1.732, 8.292, 9.345], [0.545, 3.571, 8.744], [7.463, 0.572, 14.962], [0.164, 4.664, 9.957], [4.261, 1.469, 12.639], [5.593, 1.231, 11.782], [4.433, 6.752, 5.158], [5.133, 9.379, 5.654], [8.734, 8.949, 10.32], [4.84, 5.48, 9.348], [10.174, 6.164, 10.415], [6.366, 10.365, 12.187], [8.955, 9.348, 6.794], [3.36, 0.725, 15.27], [5.259, 4.156, 5.214], [2.692, 1.793, 12.745], [5.943, 8.885, 11.664], [4.717, 8.491, 12.669], [5.044, 1.08, 10.247], [4.852, 4.219, 11.66], [8.358, 6.497, 8.048], [4.862, 8.681, 14.3], [6.683, 2.386, 11.889], [2.242, 0.824, 14.04], [4.256, 7.725, 7.595], [8.757, 6.444, 9.619], [9.601, 6.657, 11.88], [6.817, 6.023, 7.971], [3.786, 7.636, 14.983], [7.113, 7.786, 12.026], [4.412, 10.139, 14.759], [5.905, 0.054, 9.342], [9.848, 2.943, 7.77], [9.446, 10.3, 8.008], [1.571, 8.724, 13.472], [4.066, 5.213, 5.592], [1.122, 0.841, 10.196], [5.896, 3.523, 7.624], [5.955, 1.586, 5.698], [10.474, 4.151, 5.481], [6.244, 3.152, 6.078], [1.408, 8.662, 7.831], [2.59, 8.597, 5.59], [10.284, 9.016, 5.869], [8.441, 7.936, 7.368], [6.443, 3.943, 11.519], [10.02, 0.72, 10.325], [6.064, 0.06, 6.312], [7.864, 3.404, 5.891], [1.165, 8.214, 6.298], [2.559, 4.74, 5.144], [1.379, 4.453, 7.647], [7.448, 0.525, 9.447], [1.735, 1.17, 11.64], [1.242, 4.994, 6.095], [0.971, 6.608, 6.127], [2.828, 7.064, 9.397], [6.791, 4.786, 14.223], [8.908, 10.321, 9.564], [5.684, 9.06, 10.057], [6.95, 4.197, 9.985], [9.262, 3.897, 6.556], [3.867, 6.323, 8.384], [1.812, 9.846, 9.917], [5.434, 0.229, 7.812], [4.122, 8.143, 5.997], [0.563, 7.433, 10.033], [6.134, 4.733, 8.685], [9.126, 5.378, 7.198], [7.634, 10.082, 6.155], [3.843, 5.244, 7.191], [3.976, 2.194, 17.53], [5.465, 7.421, 20.845], [5.464, 10.144, 20.652], [-0.012, 2.308, 17.309], [8.965, 7.421, 20.844], [7.217, 4.935, 22.606], [0.091, 7.411, 17.388], [5.797, 3.299, 17.479], [8.967, 10.144, 20.652], [0.214, 2.494, 22.656], [8.965, 3.642, 22.233], [8.971, 4.864, 18.558], [7.193, 2.025, 16.408], [3.714, 4.935, 22.607], [8.963, 2.17, 20.844], [3.816, 7.507, 17.207], [3.714, 7.743, 22.659], [7.214, 2.493, 22.662], [8.904, 9.998, 18.473], [1.998, 2.941, 17.344], [7.158, 3.444, 15.032], [8.966, 8.891, 22.235], [0.215, 7.743, 22.658], [0.216, 10.186, 22.609], [9.082, 0.784, 16.831], [1.92, 4.566, 18.584], [5.54, 6.189, 16.977], [7.339, 8.679, 18.396], [8.876, 6.25, 17.111], [7.182, 5.686, 19.052], [0.18, 6.146, 19.029], [0.214, 4.936, 22.607], [1.965, 3.641, 22.233], [7.101, 7.367, 16.554], [3.59, 6.139, 18.781], [3.739, 3.678, 18.917], [7.215, 10.184, 22.609], [3.655, 0.833, 19.02], [2.65, 5.242, 14.701], [8.966, 4.895, 20.649], [3.947, 2.189, 15.477], [1.966, 10.144, 20.652], [5.465, 4.895, 20.651], [5.465, 2.17, 20.846], [7.306, 0.718, 19.025], [5.465, 3.642, 22.234], [7.214, 6.306, 21.133], [0.142, 8.844, 18.767], [7.462, 6.16, 14.808], [0.13, 3.628, 18.842], [1.965, 2.17, 20.844], [0.372, 0.852, 18.815], [3.715, 2.494, 22.66], [3.714, 1.055, 21.135], [5.366, 4.89, 18.54], [7.215, 7.743, 22.661], [1.964, 4.895, 20.65], [1.965, 8.891, 22.234], [10.328, 0.206, 14.307], [3.763, 8.844, 18.723], [0.214, 6.305, 21.132], [5.466, 8.892, 22.235], [0.213, 1.055, 21.134], [1.964, 7.422, 20.842], [3.715, 10.185, 22.61], [5.572, 0.84, 17.109], [0.402, 6.401, 14.296], [2.013, 9.916, 18.478], [9.096, 8.734, 16.58], [7.214, 1.056, 21.135], [3.714, 6.306, 21.133], [5.636, 9.918, 18.498], [1.296, 5.664, 16.896], [8.444, 7.727, 11.131], [0.136, 3.324, 15.513], [2.253, 7.112, 13.851], [5.168, 4.96, 14.171], [2.468, 3.349, 12.947], [2.603, 0.354, 16.676], [1.907, 8.28, 17.027], [5.418, 8.644, 16.885], [6.428, 8.361, 14.642], [1.126, 10.142, 13.806], [7.465, 7.745, 13.611], [3.747, 4.73, 13.039], [8.928, 8.276, 13.895], [8.893, 10.017, 15.074], [0.995, 4.859, 15.249], [2.918, 6.303, 12.425], [7.29, 4.757, 12.634], [8.58, 3.202, 17.498], [9.868, 7.185, 13.384]]}, "run_times": ["melt and quench of 2 cells with the learned potential PET-MAD, 64 runs (164 atoms): 2,217 to 6,527 s each on 4 vCPUs (AMD EPYC, Intel Xeon).", "r²SCAN relaxation, 128 runs (164 atoms): 104 to 839 s each on 16 vCPUs (AMD EPYC, Intel Xeon).", "HSE06 single point, 4 runs (164 atoms): 380 to 562 s each on 16 vCPUs (AMD EPYC)."]}